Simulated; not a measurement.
{"material": "amorphous SiO₂/largely crystalline HfO₂ with an oxide layer of 50% Sm and 50% Ti", "family": "dipole layers between amorphous silica and largely crystalline hafnia", "design": {"dopant": "Ti", "codopant": "Sm", "share": 50}, "added_cations_1e14_per_cm2": {"Sm": 3.63, "Ti": 3.63}, "method": "Learned potentials made this structure. NEP89 quenched the two films, and PET-MAD relaxed them, and then, with every mass set to 25 u, melted the middle of the stack at 5000 K, held it at 3200 K for 4.5 ps, cooled it to 1400 K in 9 ps and then to 100 K, and relaxed it. r²SCAN in our DFT code at 500 eV (PAW, Γ point, dipole correction) then relaxed it for up to 12 steps, towards 0.12 eV/Å. Atoms tagged 0 stayed where the potentials put them, and those tagged 2 moved as one body. The undoped stacks' and crystalline oxides' values were calculated beforehand in our DFT code, with the same PAW files. A threshold shift is the vacuum step of a blank, which is the same stack with a layer of HfO₂, less this stack's. The learned potential is poor for open 4f shells, so it melted Y in place of Sm, and only the DFT relaxation tells the two apart. There Sm is trivalent, with its 4f electrons held in the core, so their levels are left out of the gap.", "check_against_measurements": "This method missed its check: for six elements, differences between mean shifts were 0.32 V off, where 0.25 was allowed and predicting no change gives 0.44. That supports a large change's direction, and not its size. The other quantities are unchecked. No measured shift was compared for Sm. Measured with Ti alone, in other stacks: about +0.25 V for 1 nm of its oxide (Maeng et al., Applied Physics Letters 96, 082905, 2010).", "limits": "There is no silicon channel, gate metal or fixed charge, and the layer was put at the interface by hand. The potentials have no explicit long-range electrostatics. PET-MAD's energies favour large dipoles more than r²SCAN's do, so it probably exaggerates differences between layers. The slab's free faces can set its gap. The melt's height is fixed by an assumed volume for each oxide, which the added thickness mostly repeats.", "note": "This is one small glass. Its step scatters from glass to glass by 0.6 to 1.2 V, depending on the layer, so only the mean of many is a prediction. A state's shares are as our DFT code divides it among the atoms, and another division would give other shares.", "caution": "Some of these results are doubtful; see the notes after them.", "zero_of_the_shifts": "The blank only adds HfO₂ to HfO₂, which should shift nothing, yet its vacuum step lies 0.26 ± 0.05 V from that of the stack with no layer, for an unknown cause. So the zero of these shifts is unsure by about that much, and those from the blank were mostly more negative than the measured ones. This layer's mean shift is negative from the blank and positive from the stack with no layer, so the calculation doesn't show which way it moves a threshold.", "threshold_shift_of_all_cells_V": {"mean": -0.202, "standard_error": 0.065, "cells": 126, "mean_from_the_stack_with_no_layer": 0.062}, "r2SCAN": {"vacuum_step_hafnia_less_silica_eV": -1.249, "slab_gap_eV": 3.442, "highest_filled_state_shares": {"O": 0.95, "Si": 0.01, "Hf": 0.03, "Sm": 0.01, "Ti": 0.01}, "lowest_empty_state_shares": {"O": 0.2, "Si": 0.0, "Hf": 0.04, "Sm": 0.0, "Ti": 0.76}, "threshold_shift_V": 0.501, "largest_force_left_eV_per_angstrom": 1.071, "dopants": {"Sm": {"effective_coordination_number": 5.75, "oxygen_bond_angstrom": 2.342, "share_of_its_oxygens_on_Si": 0.3, "share_of_its_oxygens_on_Hf": 0.6}, "Ti": {"effective_coordination_number": 4.2, "oxygen_bond_angstrom": 1.874, "share_of_its_oxygens_on_Si": 0.12, "share_of_its_oxygens_on_Hf": 0.76}}, "Si_O_Si_bridges": 45, "oxygens_on_one_Si": 6, "O_O_bonds": 0}, "structure_from_the_learned_potentials": {"cell_angstrom": [10.5, 10.5, 29.0], "elements": "O Si Si O Si Si O O O O O O O O Si Si O Si O O Si O Si O O O O O O O O O Si Si Si Si O Si O O O O O O O O O Si Si Si O O Si O Si Si Si O O Si O Si O O O O O O O O Si O O O O Hf O Hf Hf O O Hf O O Hf O O O O O O O O O Hf O O O O Hf Hf O Hf Hf Hf O O Hf O Hf O O Hf Hf Hf O Hf O Hf Hf O Hf O O O O O O O O O O O O Hf O O Hf O O Hf Hf O O O Sm O Ti O O Ti O O O O Ti O Sm O Sm O Sm O O O Ti", "tags": "0011110101001001111010101000011110000011100111111000010001011110000010012121122121112112222211121212122112222122222112121111111221211112222112121111111111111111111111", "positions_angstrom": [[3.792, 8.636, 7.629], [7.759, 6.128, 5.896], [9.634, 1.094, 9.37], [7.865, 8.055, 11.272], [10.449, 8.763, 8.866], [2.091, 9.519, 11.017], [2.529, 9.743, 5.7], [4.14, 4.855, 9.793], [0.84, 8.974, 7.503], [9.691, 7.349, 8.899], [9.82, 1.981, 8.032], [0.315, 0.647, 6.012], [0.949, 8.854, 10.103], [5.934, 2.507, 5.606], [5.158, 8.145, 8.37], [5.099, 9.073, 13.467], [8.047, 3.655, 11.764], [3.143, 1.24, 9.049], [4.541, 2.624, 11.673], [5.305, 6.587, 7.988], [0.536, 1.245, 12.03], [7.894, 6.068, 7.507], [3.557, 3.672, 10.803], [7.062, 10.428, 5.56], [6.49, 3.271, 9.636], [6.581, 5.103, 5.448], [7.075, 1.338, 7.758], [5.059, 8.904, 5.323], [7.426, 7.683, 5.487], [5.412, 8.109, 9.97], [5.496, 7.741, 12.536], [5.899, 0.793, 10.324], [7.335, 4.432, 10.487], [0.003, 4.905, 6.035], [1.467, 10.311, 6.785], [2.9, 5.617, 5.829], [6.392, 8.9, 7.628], [5.436, 4.038, 5.913], [1.344, 2.416, 12.73], [2.778, 4.643, 11.866], [8.365, 1.536, 10.28], [0.161, 3.307, 5.882], [8.515, 2.015, 5.709], [6.461, 5.743, 10.948], [2.99, 8.335, 11.535], [0.378, 1.351, 10.395], [2.793, 2.672, 9.764], [8.198, 2.021, 11.837], [6.091, 1.755, 9.01], [7.073, 1.446, 6.139], [10.377, 5.223, 7.634], [4.625, 1.343, 8.337], [3.629, 8.592, 5.993], [8.655, 4.94, 9.681], [6.535, 8.962, 5.989], [9.963, 1.967, 6.412], [4.356, 5.309, 8.253], [0.829, 0.453, 15.816], [9.2, 5.596, 5.314], [5.44, 1.233, 11.811], [3.018, 0.09, 10.187], [6.45, 7.451, 11.116], [9.455, 10.047, 8.942], [1.372, 5.433, 5.361], [4.016, 4.548, 5.242], [2.956, 5.472, 7.454], [5.168, 4.098, 7.528], [2.117, 0.875, 7.858], [1.305, 10.318, 12.256], [3.246, 7.139, 5.421], [9.157, 5.873, 8.487], [6.849, 1.533, 12.58], [4.32, 7.413, 23.758], [4.355, 1.159, 19.949], [0.823, 10.228, 23.713], [7.654, 2.311, 17.662], [2.707, 4.009, 17.924], [0.822, 3.608, 22.223], [4.323, 8.859, 22.236], [7.833, 4.342, 20.158], [6.074, 5.023, 21.742], [2.622, 5.219, 19.639], [2.652, 5.202, 14.709], [5.79, 1.192, 17.916], [4.321, 3.607, 22.225], [2.64, 6.573, 17.966], [7.825, 3.53, 16.111], [6.074, 10.272, 21.752], [0.821, 4.973, 23.698], [7.82, 10.227, 23.712], [7.824, 4.974, 23.698], [2.572, 5.021, 21.742], [1.22, 7.527, 15.982], [0.164, 5.808, 17.672], [9.517, 10.487, 19.56], [7.819, 2.169, 23.754], [9.659, 1.27, 17.788], [7.819, 7.414, 23.757], [0.748, 9.101, 20.026], [6.071, 6.269, 23.328], [5.981, 4.984, 19.649], [4.32, 2.167, 23.756], [0.822, 8.861, 22.238], [9.554, 10.323, 16.106], [9.204, 4.85, 16.4], [2.572, 2.493, 21.941], [9.572, 7.746, 21.946], [7.822, 8.86, 22.237], [9.57, 10.273, 21.756], [1.878, 5.286, 16.491], [6.071, 7.746, 21.945], [2.571, 10.274, 21.754], [9.571, 6.268, 23.328], [9.57, 1.026, 23.337], [2.571, 6.269, 23.328], [7.808, 1.201, 19.575], [9.723, 5.13, 19.66], [0.822, 2.169, 23.753], [6.166, 10.452, 19.617], [6.071, 1.022, 23.335], [6.192, 9.356, 14.664], [0.817, 2.571, 18.153], [9.09, 6.995, 19.259], [4.236, 3.734, 20.072], [4.372, 9.176, 20.019], [2.405, 9.144, 18.027], [0.76, 1.104, 19.718], [9.571, 2.494, 21.943], [4.326, 10.225, 23.71], [6.416, 6.612, 18.544], [4.323, 4.973, 23.698], [6.31, 9.118, 17.785], [0.885, 3.794, 19.912], [4.295, 0.028, 16.158], [0.79, 7.714, 18.424], [9.572, 5.021, 21.741], [6.07, 2.494, 21.942], [7.82, 3.608, 22.224], [2.572, 7.747, 21.946], [9.596, 9.128, 17.824], [2.512, 0.004, 19.594], [2.572, 1.024, 23.336], [8.304, 6.701, 16.688], [0.822, 7.414, 23.757], [10.029, 5.512, 14.69], [2.438, 9.578, 15.699], [9.49, 1.431, 12.632], [6.01, 10.258, 16.247], [4.317, 6.254, 19.917], [7.682, 0.749, 16.22], [7.879, 7.674, 18.113], [9.614, 8.862, 14.769], [1.086, 6.903, 13.149], [3.747, 8.513, 14.219], [5.929, 3.573, 18.215], [4.336, 2.398, 18.622], [2.673, 1.524, 18.137], [4.455, 7.781, 18.416], [1.001, 6.416, 19.985], [1.146, 4.38, 13.354], [7.791, 9.176, 20.021], [3.299, 6.75, 12.765], [4.813, 10.475, 12.654], [9.306, 3.702, 18.226], [0.616, 3.657, 16.309], [0.048, 7.309, 14.512]]}, "structure_after_r2SCAN": {"cell_angstrom": [10.5, 10.5, 29.0], "elements": "O Si Si O Si Si O O O O O O O O Si Si O Si O O Si O Si O O O O O O O O O Si Si Si Si O Si O O O O O O O O O Si Si Si O O Si O Si Si Si O O Si O Si O O O O O O O O Si O O O O Hf O Hf Hf O O Hf O O Hf O O O O O O O O O Hf O O O O Hf Hf O Hf Hf Hf O O Hf O Hf O O Hf Hf Hf O Hf O Hf Hf O Hf O O O O O O O O O O O O Hf O O Hf O O Hf Hf O O O Sm O Ti O O Ti O O O O Ti O Sm O Sm O Sm O O O Ti", "tags": "0011110101001001111010101000011110000011100111111000010001011110000010012121122121112112222211121212122112222122222112121111111221211112222112121111111111111111111111", "positions_angstrom": [[3.792, 8.636, 7.629], [7.759, 6.128, 5.896], [9.522, 1.04, 9.305], [7.955, 7.87, 11.874], [10.383, 8.782, 8.812], [2.055, 9.623, 10.922], [2.529, 9.743, 5.7], [4.159, 4.899, 9.814], [0.84, 8.974, 7.503], [9.671, 7.346, 8.948], [9.82, 1.981, 8.032], [0.315, 0.647, 6.012], [0.82, 9.058, 10.073], [5.934, 2.507, 5.606], [5.158, 8.145, 8.37], [4.761, 8.959, 13.233], [8.123, 3.589, 11.72], [3.135, 1.304, 8.981], [4.317, 2.578, 11.486], [5.305, 6.587, 7.988], [0.357, 1.209, 12.004], [7.894, 6.068, 7.507], [3.369, 3.665, 10.627], [7.062, 10.428, 5.56], [6.495, 3.262, 9.644], [6.581, 5.103, 5.448], [7.075, 1.338, 7.758], [5.059, 8.904, 5.323], [7.426, 7.683, 5.487], [5.7, 8.124, 9.937], [5.296, 7.616, 12.397], [5.852, 0.744, 10.264], [7.37, 4.409, 10.471], [0.003, 4.905, 6.035], [1.467, 10.311, 6.785], [2.9, 5.617, 5.829], [6.392, 8.9, 7.628], [5.436, 4.038, 5.913], [1.074, 2.419, 12.67], [2.334, 4.547, 11.469], [8.252, 1.457, 10.228], [0.161, 3.307, 5.882], [8.515, 2.015, 5.709], [6.548, 5.729, 10.924], [2.987, 8.419, 11.262], [0.228, 1.249, 10.38], [2.69, 2.785, 9.457], [8.031, 1.948, 11.776], [6.088, 1.747, 8.997], [7.073, 1.446, 6.139], [10.377, 5.223, 7.634], [4.625, 1.343, 8.337], [3.629, 8.592, 5.993], [8.716, 4.906, 9.686], [6.535, 8.962, 5.989], [9.963, 1.967, 6.412], [4.356, 5.309, 8.253], [0.174, 1.074, 15.427], [9.2, 5.596, 5.314], [5.227, 1.196, 11.686], [2.949, 0.278, 10.213], [6.539, 7.408, 11.232], [9.312, 10.014, 8.804], [1.372, 5.433, 5.361], [4.016, 4.548, 5.242], [2.956, 5.472, 7.454], [5.168, 4.098, 7.528], [2.117, 0.875, 7.858], [1.263, 10.328, 12.26], [3.246, 7.139, 5.421], [9.157, 5.873, 8.487], [6.623, 1.585, 12.464], [3.557, 7.753, 22.826], [3.641, 1.492, 19.086], [0.059, 10.567, 22.781], [6.9, 2.744, 16.699], [1.727, 4.258, 16.991], [0.059, 3.947, 21.291], [3.559, 9.199, 21.304], [7.064, 4.609, 19.211], [5.311, 5.362, 20.809], [1.786, 5.486, 18.713], [1.994, 5.344, 13.953], [5.044, 1.53, 17.012], [3.558, 3.946, 21.293], [1.778, 6.876, 17.076], [7.002, 3.921, 15.112], [5.311, 10.612, 20.819], [0.058, 5.313, 22.766], [7.056, 10.566, 22.78], [7.061, 5.314, 22.766], [1.809, 5.361, 20.81], [0.425, 7.615, 14.865], [-0.683, 6.123, 16.748], [8.735, 10.872, 18.643], [7.056, 2.509, 22.822], [8.781, 1.654, 16.888], [7.056, 7.754, 22.824], [-0.007, 9.441, 19.134], [5.308, 6.609, 22.396], [5.219, 5.321, 18.717], [3.556, 2.507, 22.824], [0.059, 9.201, 21.306], [8.862, 10.769, 15.226], [8.364, 5.279, 15.403], [1.809, 2.832, 21.008], [8.809, 8.086, 21.014], [7.058, 9.2, 21.304], [8.807, 10.613, 20.824], [1.016, 5.668, 15.598], [5.308, 8.086, 21.013], [1.808, 10.613, 20.821], [8.808, 6.608, 22.396], [8.807, 1.365, 22.405], [1.808, 6.608, 22.396], [7.031, 1.554, 18.686], [8.965, 5.374, 18.695], [0.058, 2.509, 22.82], [5.432, 10.802, 18.739], [5.308, 1.362, 22.402], [5.867, 9.316, 14.361], [0.18, 2.649, 16.877], [8.365, 7.333, 18.337], [3.457, 4.053, 19.141], [3.57, 9.499, 19.07], [1.554, 9.431, 17.087], [0.045, 1.415, 18.603], [8.807, 2.834, 21.01], [3.562, 10.565, 22.778], [5.718, 6.939, 17.652], [3.559, 5.312, 22.766], [5.599, 9.514, 17.04], [0.078, 4.128, 19.068], [3.601, 0.188, 15.226], [-0.049, 8.014, 17.583], [8.809, 5.361, 20.808], [5.306, 2.833, 21.009], [7.057, 3.948, 21.291], [1.809, 8.087, 21.014], [8.834, 9.523, 16.903], [1.772, 0.278, 18.651], [1.808, 1.364, 22.403], [7.544, 7.132, 15.75], [0.058, 7.753, 22.825], [9.138, 5.915, 13.638], [1.563, 9.724, 14.69], [9.268, 1.269, 12.615], [5.307, 10.641, 15.525], [3.531, 6.536, 18.902], [6.971, 1.136, 15.302], [7.147, 8.042, 17.222], [9.575, 9.48, 13.909], [0.567, 7.041, 12.27], [3.4, 8.369, 13.95], [5.131, 3.923, 17.269], [3.617, 2.704, 17.746], [2.069, 1.773, 17.187], [3.684, 8.102, 17.362], [0.212, 6.731, 19.083], [0.328, 4.5, 12.699], [7.077, 9.521, 19.139], [2.989, 6.591, 12.372], [4.576, 10.417, 12.435], [8.486, 4.079, 17.177], [-0.257, 4.063, 15.126], [-0.787, 7.625, 13.232]]}, "notes_on_the_results": {"known_limit": "Where our DFT code holds a lanthanide's 4f shell in the core, it uses pslibrary's PAW files with an added f projector. That projector was set by agreement with VASP, so a repeat in VASP isn't wholly independent. "}, "run_times": ["melt and quench of 2 cells with the learned potential PET-MAD, 64 runs (166 atoms): 2,433 to 7,972 s each on 4 vCPUs (AMD EPYC, Intel Xeon).", "r²SCAN relaxation in our DFT code, 128 runs (166 atoms): 126 to 1,040 s each on 16 vCPUs (AMD EPYC, Intel Xeon).", "HSE06 single point in our DFT code, 4 runs (166 atoms): 474 to 921 s each on 16 vCPUs (AMD EPYC)."]}